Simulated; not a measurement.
{"step": "WO2Cl2* + SiI3* → WO2Cl* + SiClI3*", "face": "tetragonal WSi₂(112)", "about": "Part of a network of reactions for the thermal atomic layer deposition of WSi2 on itself. The slab was cut from the crystal at rev-vdW-DF2's lattice (a = 3.226, c = 7.858 Å), and is 8.4 Å thick, with its lowest 57% of atoms held and Si outermost. In rev-vdW-DF2 it had the lowest surface energy of 19 endings of 9 low-index faces that aren't polar, each in its smallest cell, at chemical potentials midway between those of the film's equilibria with its two neighbouring solids. In rev-vdW-DF2's tests of this slab with Cl, CO and an adatom, a finer k-mesh than the energies' moved an energy of adsorption by up to 0.005 eV (0.3%), a wider cell (where the site was the same) by 0.04 eV (2.4%), and more held layers by 0.09 eV (5.5%), where the percentages are of those energies' mean size. Its outer atoms shift off their symmetric places, in patterns that lie within 0.02 eV a cell of one another. The film is taken to be this form of the crystal, though it may grow in another, or be amorphous.", "method": "Plane-wave PAW DFT in our DFT code. rev-vdW-DF2 made the structures and vibrations, from starts that learned potentials proposed, and r²SCAN+rVV10, optB88-vdW and RPBE are single points on those structures. optB88-vdW is close kin to rev-vdW-DF2, so their agreement shows little, and RPBE has no dispersion, so it binds large fragments too weakly. A star marks what is adsorbed. Each fragment is alone in its cell on a clean face, where a film that grows is crowded and rough. Energies are electronic, with no zero-point energy unless they say so. The slab is W24Si60, with its lowest 48 atoms held, in a cell of 1.24 nm² by 25 Å, with a dipole correction. Its k-mesh is 2×2 shifted for structures and 3×3 for energies, which are extrapolated from a Gaussian smearing of 0.2 eV. Each energy had a search for lower electronic states. rev-vdW-DF2's also tested for a magnet, and the other methods have spin only where it found one. Wavenumbers are with the slab held still, so by the reduced mass the stretch of a bond to one of its atoms is too low, by up to about half where that atom is much the lighter. Reactants and products are each at their lowest found, and apart, from runs that aren't among those timed here. For a metal complex that any cycle doses, a whole silane, H2, O2, O3 and N2O, that is only among the forms in which it lands from the gas. Atoms count as bonded within 1.22 times the sum of their covalent radii plus 0.1 Å, and hollows of different stacking aren't told apart.", "search": "The learned potential PET-MAD began 18 scans and 40 guesses with the bonds half made, and refined the lowest, which it also tried at 24 other places. Another learned potential climbed from 32 copies of the lowest tops. DFT tried 2 of the lowest paths, and a lower one may exist. Moves between sites and conformers are taken to be faster than the step. One calculator jumped between all these structures, which is the likely cause of any warning on its trajectory's energy.", "known_errors": ["Against 15 barriers of small molecules on Ru, Rh, Ir and NiAl, derived from measurements (three are those of functionals that match molecular beams, one of them RPBE), the mean absolute error was 0.41 eV (46% of the mean size) in rev-vdW-DF2, 0.50 (55%) in r²SCAN+rVV10, 0.35 (39%) in optB88-vdW and 0.16 (18%) in RPBE. On average rev-vdW-DF2 put the 7 from the gas 0.56 eV (77%) too low, the 5 splittings on the surface 0.29 eV (31%) too low and the 3 recombinations 0.28 eV (22%) too high. In rev-vdW-DF2, 29 differences between them of over 0.2 eV (0.87 on average) were 58% off, and 86% had the right sign. So rev-vdW-DF2 missed our pass mark (0.2 eV and 25%, with differences under 50% off and 85% right in sign). RPBE met it. Trends between faces are barely tested. No measured case had a halogen, a precursor or a large ligand, or was on Mo or a silicide.", "In all 26 whole reactions that were checked against tabulated enthalpies (of metal halides, carbonyls and RuO₄), all four methods put the way from the gaseous precursor to the film too far uphill, by a mean 1.6 to 1.9 eV a molecule (47% to 57% of the mean size). Their spread doesn't show this error, and how it's shared among the steps is unknown.", "A random 162 steps were searched again on PET-MAD alone, about three times as hard and from another seed. In rev-vdW-DF2 its top was over 0.1 eV lower (about 14% of a typical barrier) in 24, and that much higher in 11. Only 10 of the lower ones were converged saddles that lead to the products, and those were at most 0.5 eV lower.", "As a test of the program alone, VASP made r²SCAN+rVV10 single points on the same structures for 1099 steps of smaller fragments without spin. Its barriers differed from our DFT code's by a mean 0.004 eV (0.6% of their mean size), and by at most 0.03."], "outcome": "On the lowest proposed path DFT couldn't converge this step's saddle, so the barrier is only an estimate, which may be too high or too low. The top is no stationary point: DFT relaxed it with its reacting coordinates held where PET-MAD's path was highest, and with springs on any other bond within the adsorbate that was about to part. ", "reaction_energy_eV": {"r²SCAN+rVV10": 0.48, "optB88-vdW": 0.46, "RPBE": 0.34, "signs": "agree"}, "in_rev-vdW-DF2": {"apart": {"WO2Cl2*": "W to 3 Si and 1 W; O to 1 Si (×2)", "SiI3*": "Si to 1 Si", "WO2Cl*": "W to 5 Si and 2 W; O to 1 Si (×2)", "SiClI3*": "Cl to 1 Si; I to 1 Si"}, "at_the_top": {"bonds_to_the_slab_Å": {"W1–W(s)": [2.52], "W1–Si(s)": [2.71, 2.8], "O4–Si(s)": [1.69], "O5–Si(s)": [1.7], "I6–Si(s)": [3.04, 3.1], "I6–W(s)": [3.14], "Si7–Si(s)": [2.41]}, "own_bonds_Å": {"W1–Cl2": 2.46, "W1–Cl3": 2.29, "W1–O4": 1.94, "W1–O5": 1.93, "Cl2–Si7": 2.52, "I6–Si7": 3.0, "Si7–I8": 2.48, "Si7–I9": 2.48}, "bader_charge_e": -2.07, "bader_charges_e": {"W1": 1.71, "Cl2": -0.56, "Cl3": -0.49, "O4": -1.32, "O5": -1.33, "I6": -0.3, "Si7": 0.95, "I8": -0.39, "I9": -0.35}, "work_function_eV": {"clean": 4.63, "with_it": 4.8}, "d_band_centre_of_the_bonded_atoms_when_clean_eV": -0.31, "largest_move_of_a_slab_atom_Å": 0.27, "wavenumbers_cm-1": "85i 11 29 34 45 53 59 66 73 84 91 101 105 119 121 159 167 227 272 280 352 363 380 520 548 608 632"}}, "notes": ["SiClI3* is taken as it lands from the gas, with no full bond from its Si to the slab. A form with one may be much lower, and may be the one in which it lands on another face.", "Past the top further bonds part, to give WO2Cl* + SiClI2* + I*, so the path doesn't end at the equation's products, and any backward rate follows only from detailed balance."], "run_times": ["a search for a fragment's poses with the learned potential PET-MAD (89 atoms): 1,208 s on 16 vCPUs (AMD EPYC).", "a search for a step's saddles with the learned potential PET-MAD (93 atoms): 3,023 s on 16 vCPUs (Intel Xeon).", "rev-vdW-DF2 search for a saddle and its ends in our DFT code, with the learned potential PET-MAD choosing the steps, 2 runs (93 atoms): 348 to 2,565 s each on 16 vCPUs (AMD EPYC, Intel Xeon).", "rev-vdW-DF2 relaxation of a slab in our DFT code (84 atoms): 26 s on 16 vCPUs (AMD EPYC).", "rev-vdW-DF2 single point on a slab in our DFT code, with a search for lower electronic states, 3 runs (84 to 93 atoms): 16 to 210 s each on 16 vCPUs (AMD EPYC).", "r²SCAN+rVV10 single point on a slab in our DFT code, with a search for lower electronic states, 2 runs (84 to 93 atoms): 82 to 137 s each on 16 vCPUs (AMD EPYC).", "optB88-vdW single point on a slab in our DFT code, with a search for lower electronic states, 2 runs (84 to 93 atoms): 29 to 39 s each on 16 vCPUs (AMD EPYC).", "RPBE single point on a slab in our DFT code, with a search for lower electronic states, 2 runs (84 to 93 atoms): 19 to 89 s each on 16 vCPUs (AMD EPYC, Intel Xeon).", "searches for saddles and their ends with a learned potential, and not DFT (93 atoms): 14 s on one shared H100.", "rev-vdW-DF2 force constants of an adsorbate by finite differences in our DFT code, 2 runs (93 atoms): 762 to 804 s each on 16 vCPUs (Intel Xeon)."]}